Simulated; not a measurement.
{"material": "amorphous Ti₀.₈Ga₀.₂O₁.₉ on 4H-SiC", "family": "amorphous insulators on GaN and silicon carbide", "design": {"channel": "4H-SiC", "host": "Ti", "guest": "Ga", "share": 0.2, "nitrogen": 0}, "what": "one periodic stack of amorphous Ti₀.₈Ga₀.₂O₁.₉ and 4H-SiC(0001), with two interfaces", "formula": "Ga6Ti24C120H24O69Si120", "method": "Quenched from the melt with the learned potential PET-MAD, and partly relaxed in r²SCAN with the channel's inner planes held. The barriers use this stack's line-up, HSE06 edges for the channel, and dielectric-dependent PBE0 edges for the vibrating glass. The channel is two mirrored halves, whose backs are capped with hydrogen and face each other across a gap.", "check_against_measurements": {"summary": "Barriers for holes were compared with 18 photoemission values from three groups, mostly of simple oxides on GaN. A change of insulator within one group's values was 0.63 eV off, against 1.03 eV for predicting no change, but among the metal oxides alone it was hardly better than predicting no change. Barriers for electrons failed the same check (1.6 eV off, no better than no change), and oxynitrides, the interface's own dipole and the other properties are unchecked.", "properties": {"barrier for holes": {"bar": "missed, with an error in a change of 0.63 eV, where 0.5 was allowed and predicting no change gives 1.03", "least_change_taken_as_resolved": "0.65 eV"}}, "failed": {"barrier for electrons": "an error in a change of 1.63 eV, against a bar of 0.50 and 1.60 for predicting no change"}}, "known_limit": "Against 12 measured cases on GaN and SiC, ten of this method's conduction edges were within about 0.8 eV, as often high as low. MgO's was about 3 eV too low, and that of an oxide of Al and Ti 1.5 eV too high. So a change in the barrier for electrons between insulators was no better than predicting none.", "caveats": ["By our own rule, a cell is partly crystallised if its cations' strongest Bragg peak is over half a perfect crystal's. Glassy ones have 0.15 to 0.4 of it, and some lie between.", "The hybrid's gaps of these glasses can miss those of real films by about 2 eV either way. Silica's is 9.9 eV against a measured 8.9 (Afanas'ev and Stesmans, 2000), and MgO's barriers on GaN are 2.3 eV for holes and 0.1 for electrons, against a measured 1.2 and 2.8 (Supardan and colleagues, 2019)."], "quench_ps": 13.8, "partly_crystallised": false, "strongest_bragg_peak_of_the_cations": 0.239, "barriers_ev": {"electrons": -0.082, "holes": 1.779}, "r2scan_gap_at_one_k_point_ev": 1.397, "largest_force_left_ev_angstrom": 0.225, "structure_from_learned_potential": {"lattice_angstrom": [[9.228, 5.328, 0.0], [-9.228, 5.328, 0.0], [0.0, 0.0, 42.541]], "sites_fractional": [["Si", 0.0001, 0.4995, 0.6425], ["Si", 0.1647, 0.8306, 0.645], ["Si", 0.9977, 0.0027, 0.6448], ["Si", 0.1693, 0.3325, 0.6446], ["Si", 0.337, 0.6708, 0.6442], ["Si", 0.3305, 0.1645, 0.6448], ["Si", 0.5024, 0.5001, 0.6443], ["Si", 0.6667, 0.8385, 0.6456], ["Si", 0.4958, 0.9989, 0.6442], ["Si", 0.6651, 0.3322, 0.6428], ["Si", 0.8335, 0.666, 0.6436], ["Si", 0.83, 0.1702, 0.6471], ["C", 0.168, 0.6672, 0.629], ["C", 0.3299, 0.9982, 0.6296], ["C", 0.166, 0.1655, 0.6291], ["C", 0.3355, 0.5016, 0.6302], ["C", 0.5017, 0.8362, 0.6289], ["C", 0.4977, 0.3317, 0.6292], ["C", 0.6677, 0.6701, 0.6302], ["C", 0.832, 0.0041, 0.6303], ["C", 0.6647, 0.1658, 0.6298], ["C", 0.8323, 0.4996, 0.6282], ["C", 0.9992, 0.8342, 0.6303], ["C", 0.9997, 0.3313, 0.6304], ["Si", 0.1673, 0.6671, 0.585], ["Si", 0.3324, 0.9995, 0.5853], ["Si", 0.1665, 0.1663, 0.5852], ["Si", 0.3338, 0.5003, 0.5855], ["Si", 0.5006, 0.834, 0.5851], ["Si", 0.4992, 0.3328, 0.585], ["Si", 0.6668, 0.6677, 0.5854], ["Si", 0.8329, 0.0012, 0.5858], ["Si", 0.6666, 0.1661, 0.5853], ["Si", 0.833, 0.5, 0.5845], ["Si", 1.0, 0.8336, 0.5855], ["Si", 0.9996, 0.3321, 0.5856], ["C", 0.1667, 0.5, 0.5703], ["C", 0.3333, 0.8333, 0.5703], ["C", 0.1667, 1.0, 0.5703], ["C", 0.3333, 0.3333, 0.5703], ["C", 0.5, 0.6667, 0.5703], ["C", 0.5, 0.1667, 0.5703], ["C", 0.6667, 0.5, 0.5703], ["C", 0.8333, 0.8333, 0.5703], ["C", 0.6667, 1.0, 0.5703], ["C", 0.8333, 0.3333, 0.5703], ["C", 0.0, 0.6667, 0.5703], ["C", 0.0, 0.1667, 0.5703], ["Si", 0.1667, 0.5, 0.5258], ["Si", 0.3333, 0.8333, 0.5258], ["Si", 0.1667, 1.0, 0.5258], ["Si", 0.3333, 0.3333, 0.5258], ["Si", 0.5, 0.6667, 0.5258], ["Si", 0.5, 0.1667, 0.5258], ["Si", 0.6667, 0.5, 0.5258], ["Si", 0.8333, 0.8333, 0.5258], ["Si", 0.6667, 1.0, 0.5258], ["Si", 0.8333, 0.3333, 0.5258], ["Si", 0.0, 0.6667, 0.5258], ["Si", 0.0, 0.1667, 0.5258], ["C", 0.1667, 0.6667, 0.511], ["C", 0.3333, 0.0, 0.511], ["C", 0.1667, 0.1667, 0.511], ["C", 0.3333, 0.5, 0.511], ["C", 0.5, 0.8333, 0.511], ["C", 0.5, 0.3333, 0.511], ["C", 0.6667, 0.6667, 0.511], ["C", 0.8333, 0.0, 0.511], ["C", 0.6667, 0.1667, 0.511], ["C", 0.8333, 0.5, 0.511], ["C", 0.0, 0.8333, 0.511], ["C", 0.0, 0.3333, 0.511], ["Si", 0.1667, 0.6667, 0.4666], ["Si", 0.3333, 0.0, 0.4666], ["Si", 0.1667, 0.1667, 0.4666], ["Si", 0.3333, 0.5, 0.4666], ["Si", 0.5, 0.8333, 0.4666], ["Si", 0.5, 0.3333, 0.4666], ["Si", 0.6667, 0.6667, 0.4666], ["Si", 0.8333, 0.0, 0.4666], ["Si", 0.6667, 0.1667, 0.4666], ["Si", 0.8333, 0.5, 0.4666], ["Si", 0.0, 0.8333, 0.4666], ["Si", 0.0, 0.3333, 0.4666], ["C", 1.0, 0.5, 0.452], ["C", 0.1667, 0.8333, 0.452], ["C", 0.0, 0.0, 0.452], ["C", 0.1667, 0.3333, 0.452], ["C", 0.3333, 0.6667, 0.452], ["C", 0.3333, 0.1667, 0.452], ["C", 0.5, 0.5, 0.452], ["C", 0.6667, 0.8333, 0.452], ["C", 0.5, 1.0, 0.452], ["C", 0.6667, 0.3333, 0.452], ["C", 0.8333, 0.6667, 0.452], ["C", 0.8333, 0.1667, 0.452], ["Si", 1.0, 0.5, 0.4074], ["Si", 0.1667, 0.8333, 0.4074], ["Si", 0.0, 0.0, 0.4074], ["Si", 0.1667, 0.3333, 0.4074], ["Si", 0.3333, 0.6667, 0.4074], ["Si", 0.3333, 0.1667, 0.4074], ["Si", 0.5, 0.5, 0.4074], ["Si", 0.6667, 0.8333, 0.4074], ["Si", 0.5, 1.0, 0.4074], ["Si", 0.6667, 0.3333, 0.4074], ["Si", 0.8333, 0.6667, 0.4074], ["Si", 0.8333, 0.1667, 0.4074], ["C", 0.1667, 0.6667, 0.3926], ["C", 0.3333, 0.0, 0.3926], ["C", 0.1667, 0.1667, 0.3926], ["C", 0.3333, 0.5, 0.3926], ["C", 0.5, 0.8333, 0.3926], ["C", 0.5, 0.3333, 0.3926], ["C", 0.6667, 0.6667, 0.3926], ["C", 0.8333, 0.0, 0.3926], ["C", 0.6667, 0.1667, 0.3926], ["C", 0.8333, 0.5, 0.3926], ["C", 0.0, 0.8333, 0.3926], ["C", 0.0, 0.3333, 0.3926], ["H", 0.1667, 0.6667, 0.3675], ["H", 0.3333, 0.0, 0.3675], ["H", 0.1667, 0.1667, 0.3675], ["H", 0.3333, 0.5, 0.3675], ["H", 0.5, 0.8333, 0.3675], ["H", 0.5, 0.3333, 0.3675], ["H", 0.6667, 0.6667, 0.3675], ["H", 0.8333, 0.0, 0.3675], ["H", 0.6667, 0.1667, 0.3675], ["H", 0.8333, 0.5, 0.3675], ["H", 0.0, 0.8333, 0.3675], ["H", 0.0, 0.3333, 0.3675], ["Si", 0.9963, 0.5026, 0.9975], ["Si", 0.165, 0.8387, 0.998], ["Si", 0.999, 0.0035, 0.0049], ["Si", 0.1634, 0.3333, 0.001], ["Si", 0.3343, 0.6662, 0.9975], ["Si", 0.3333, 0.1751, 0.9983], ["Si", 0.5044, 0.5066, 0.0002], ["Si", 0.6688, 0.8371, 0.0019], ["Si", 0.5047, 0.0029, 0.998], ["Si", 0.6697, 0.3391, 0.9991], ["Si", 0.8361, 0.6759, 0.0009], ["Si", 0.8348, 0.1699, 0.0019], ["C", 0.1666, 0.6699, 0.0117], ["C", 0.3358, 0.0051, 0.0114], ["C", 0.1682, 0.17, 0.016], ["C", 0.3338, 0.5007, 0.014], ["C", 0.4992, 0.8347, 0.0141], ["C", 0.5018, 0.3375, 0.0136], ["C", 0.6687, 0.6713, 0.0157], ["C", 0.8321, 0.0033, 0.017], ["C", 0.6668, 0.1704, 0.0143], ["C", 0.8342, 0.5062, 0.0142], ["C", 0.0024, 0.8367, 0.0162], ["C", 0.9997, 0.3387, 0.0145], ["Si", 0.1665, 0.6672, 0.0578], ["Si", 0.3339, 0.0009, 0.0579], ["Si", 0.1677, 0.1677, 0.0599], ["Si", 0.3335, 0.5003, 0.0588], ["Si", 0.4994, 0.8335, 0.0588], ["Si", 0.5002, 0.3339, 0.0587], ["Si", 0.6669, 0.6672, 0.0598], ["Si", 0.8326, 0.0004, 0.0605], ["Si", 0.6663, 0.1672, 0.059], ["Si", 0.8337, 0.501, 0.0588], ["Si", 0.0006, 0.8331, 0.0599], ["Si", 0.9999, 0.3348, 0.0591], ["C", 0.1667, 0.5, 0.0739], ["C", 0.3333, 0.8333, 0.0739], ["C", 0.1667, 1.0, 0.0739], ["C", 0.3333, 0.3333, 0.0739], ["C", 0.5, 0.6667, 0.0739], ["C", 0.5, 0.1667, 0.0739], ["C", 0.6667, 0.5, 0.0739], ["C", 0.8333, 0.8333, 0.0739], ["C", 0.6667, 1.0, 0.0739], ["C", 0.8333, 0.3333, 0.0739], ["C", 0.0, 0.6667, 0.0739], ["C", 0.0, 0.1667, 0.0739], ["Si", 0.1667, 0.5, 0.1184], ["Si", 0.3333, 0.8333, 0.1184], ["Si", 0.1667, 1.0, 0.1184], ["Si", 0.3333, 0.3333, 0.1184], ["Si", 0.5, 0.6667, 0.1184], ["Si", 0.5, 0.1667, 0.1184], ["Si", 0.6667, 0.5, 0.1184], ["Si", 0.8333, 0.8333, 0.1184], ["Si", 0.6667, 1.0, 0.1184], ["Si", 0.8333, 0.3333, 0.1184], ["Si", 0.0, 0.6667, 0.1184], ["Si", 0.0, 0.1667, 0.1184], ["C", 0.1667, 0.6667, 0.1332], ["C", 0.3333, 0.0, 0.1332], ["C", 0.1667, 0.1667, 0.1332], ["C", 0.3333, 0.5, 0.1332], ["C", 0.5, 0.8333, 0.1332], ["C", 0.5, 0.3333, 0.1332], ["C", 0.6667, 0.6667, 0.1332], ["C", 0.8333, 0.0, 0.1332], ["C", 0.6667, 0.1667, 0.1332], ["C", 0.8333, 0.5, 0.1332], ["C", 0.0, 0.8333, 0.1332], ["C", 0.0, 0.3333, 0.1332], ["Si", 0.1667, 0.6667, 0.1776], ["Si", 0.3333, 0.0, 0.1776], ["Si", 0.1667, 0.1667, 0.1776], ["Si", 0.3333, 0.5, 0.1776], ["Si", 0.5, 0.8333, 0.1776], ["Si", 0.5, 0.3333, 0.1776], ["Si", 0.6667, 0.6667, 0.1776], ["Si", 0.8333, 0.0, 0.1776], ["Si", 0.6667, 0.1667, 0.1776], ["Si", 0.8333, 0.5, 0.1776], ["Si", 0.0, 0.8333, 0.1776], ["Si", 0.0, 0.3333, 0.1776], ["C", 1.0, 0.5, 0.1922], ["C", 0.1667, 0.8333, 0.1922], ["C", 0.0, 0.0, 0.1922], ["C", 0.1667, 0.3333, 0.1922], ["C", 0.3333, 0.6667, 0.1922], ["C", 0.3333, 0.1667, 0.1922], ["C", 0.5, 0.5, 0.1922], ["C", 0.6667, 0.8333, 0.1922], ["C", 0.5, 1.0, 0.1922], ["C", 0.6667, 0.3333, 0.1922], ["C", 0.8333, 0.6667, 0.1922], ["C", 0.8333, 0.1667, 0.1922], ["Si", 1.0, 0.5, 0.2367], ["Si", 0.1667, 0.8333, 0.2367], ["Si", 0.0, 0.0, 0.2367], ["Si", 0.1667, 0.3333, 0.2367], ["Si", 0.3333, 0.6667, 0.2367], ["Si", 0.3333, 0.1667, 0.2367], ["Si", 0.5, 0.5, 0.2367], ["Si", 0.6667, 0.8333, 0.2367], ["Si", 0.5, 1.0, 0.2367], ["Si", 0.6667, 0.3333, 0.2367], ["Si", 0.8333, 0.6667, 0.2367], ["Si", 0.8333, 0.1667, 0.2367], ["C", 0.1667, 0.6667, 0.2516], ["C", 0.3333, 0.0, 0.2516], ["C", 0.1667, 0.1667, 0.2516], ["C", 0.3333, 0.5, 0.2516], ["C", 0.5, 0.8333, 0.2516], ["C", 0.5, 0.3333, 0.2516], ["C", 0.6667, 0.6667, 0.2516], ["C", 0.8333, 0.0, 0.2516], ["C", 0.6667, 0.1667, 0.2516], ["C", 0.8333, 0.5, 0.2516], ["C", 0.0, 0.8333, 0.2516], ["C", 0.0, 0.3333, 0.2516], ["H", 0.1667, 0.6667, 0.2767], ["H", 0.3333, 0.0, 0.2767], ["H", 0.1667, 0.1667, 0.2767], ["H", 0.3333, 0.5, 0.2767], ["H", 0.5, 0.8333, 0.2767], ["H", 0.5, 0.3333, 0.2767], ["H", 0.6667, 0.6667, 0.2767], ["H", 0.8333, 0.0, 0.2767], ["H", 0.6667, 0.1667, 0.2767], ["H", 0.8333, 0.5, 0.2767], ["H", 0.0, 0.8333, 0.2767], ["H", 0.0, 0.3333, 0.2767], ["O", 0.1862, 0.3257, 0.6822], ["O", 0.4708, 0.6823, 0.7373], ["O", 0.7805, 0.2742, 0.9061], ["Ti", 0.8346, 0.6404, 0.8754], ["Ti", 0.8749, 0.3496, 0.7987], ["Ti", 0.8535, 0.0051, 0.7144], ["O", 0.8254, 0.0633, 0.8045], ["O", 0.9802, 0.5493, 0.7874], ["O", 0.1636, 0.8566, 0.7881], ["O", 0.7873, 0.2829, 0.8382], ["O", 0.4717, 0.4905, 0.8004], ["O", 0.8699, 0.8965, 0.7425], ["O", 0.7083, 0.5292, 0.9141], ["O", 0.2732, 0.8956, 0.8483], ["O", 0.5405, 0.1806, 0.7304], ["O", 0.9501, 0.1725, 0.8627], ["Ti", 0.1912, 0.2152, 0.7153], ["Ti", 0.1699, 0.6895, 0.7727], ["O", 0.6874, 0.5279, 0.8516], ["O", 0.3405, 0.6584, 0.9601], ["O", 0.9542, 0.5759, 0.8951], ["Ti", 0.0598, 0.1872, 0.8244], ["O", 0.8417, 0.7052, 0.962], ["Ti", 0.801, 0.8718, 0.8063], ["O", 0.0903, 0.0685, 0.9136], ["Ga", 0.5668, 0.4021, 0.8212], ["Ti", 0.0331, 0.6464, 0.7085], ["O", 0.445, 0.6759, 0.8483], ["Ti", 0.8173, 0.5758, 0.7702], ["O", 0.7574, 0.9983, 0.9014], ["Ti", 0.3663, 0.0334, 0.7155], ["O", 0.3236, 0.1543, 0.6833], ["O", 0.532, 0.0013, 0.9593], ["O", 0.1461, 0.3138, 0.9628], ["Ti", 0.4631, 0.5277, 0.7582], ["Ti", 0.6794, 0.4984, 0.7043], ["O", 0.6847, 0.3492, 0.9609], ["O", 0.2326, 0.3365, 0.8335], ["Ti", 0.7278, 0.2423, 0.7211], ["O", 0.8697, 0.8074, 0.9051], ["O", 0.0276, 0.0017, 0.7966], ["Ga", 0.0506, 0.9165, 0.7589], ["O", 0.8155, 0.1773, 0.686], ["O", 0.1469, 0.6132, 0.7336], ["Ti", 0.2997, 0.5395, 0.8269], ["Ga", 0.9354, 0.9942, 0.881], ["O", 0.3586, 0.6926, 0.6819], ["O", 0.5538, 0.709, 0.908], ["Ti", 0.8234, 0.4352, 0.9296], ["O", 0.6815, 0.845, 0.9625], ["O", 0.8124, 0.4502, 0.7288], ["O", 0.5303, 0.4971, 0.6823], ["O", 0.6411, 0.5474, 0.7444], ["Ti", 0.1427, 0.687, 0.8707], ["O", 0.1548, 0.8145, 0.6837], ["O", 0.0188, 0.1693, 0.7311], ["O", 0.8323, 0.6484, 0.6828], ["O", 0.667, 0.3354, 0.6814], ["O", 0.2848, 0.6276, 0.7901], ["O", 0.3005, 0.4171, 0.9111], ["O", 0.5161, 0.0116, 0.7978], ["O", 0.5325, 0.5342, 0.9618], ["Ti", 0.0125, 0.8911, 0.9395], ["Ti", 0.6684, 0.6551, 0.9341], ["O", 0.0272, 0.3263, 0.8027], ["O", 0.4696, 0.21, 0.8346], ["O", 0.9971, 0.7439, 0.8507], ["Ga", 0.5975, 0.8236, 0.8701], ["O", 0.9804, 0.7244, 0.7427], ["O", 0.6676, 0.8552, 0.6842], ["O", 0.7836, 0.2301, 0.7633], ["Ga", 0.3499, 0.6076, 0.9197], ["Ti", 0.7789, 0.1741, 0.8709], ["O", 0.2093, 0.048, 0.7348], ["O", 0.3254, 0.3624, 0.741], ["O", 0.587, 0.0025, 0.8617], ["O", 0.1501, 0.5592, 0.8461], ["O", 0.9856, 0.9993, 0.9667], ["Ti", 0.2218, 0.2525, 0.9329], ["O", 0.3243, 0.1988, 0.96], ["O", 0.7705, 0.8528, 0.8509], ["O", 0.1409, 0.8511, 0.9593], ["Ti", 0.6677, 0.0123, 0.7781], ["O", 0.706, 0.4113, 0.7928], ["O", 0.4803, 0.9928, 0.6826], ["Ti", 0.6928, 0.0056, 0.9417], ["O", 0.9881, 0.0098, 0.6828], ["O", 0.3654, 0.8803, 0.7351], ["Ga", 0.1155, 0.9121, 0.8271], ["O", 0.6712, 0.9977, 0.7331], ["O", 0.6348, 0.8249, 0.7873], ["Ti", 0.4845, 0.8204, 0.7118], ["O", 0.2674, 0.7016, 0.8998], ["O", 0.8312, 0.1525, 0.9632], ["O", 0.9968, 0.5034, 0.6802], ["O", 0.0829, 0.0402, 0.8512], ["Ti", 0.4583, 0.0372, 0.836], ["O", 0.9725, 0.4916, 0.959], ["O", 0.8279, 0.7161, 0.7948]]}, "structure_after_r2scan": {"lattice_angstrom": [[9.228, 5.328, 0.0], [-9.228, 5.328, 0.0], [0.0, 0.0, 42.541]], "sites_fractional": [["Si", 0.0023, 0.5042, 0.645], ["Si", 0.1669, 0.8336, 0.6443], ["Si", 0.9967, 0.0003, 0.6437], ["Si", 0.1672, 0.3306, 0.6448], ["Si", 0.3331, 0.6675, 0.6433], ["Si", 0.3297, 0.1639, 0.6441], ["Si", 0.5005, 0.4972, 0.6442], ["Si", 0.6639, 0.8341, 0.6441], ["Si", 0.4964, 0.9974, 0.6434], ["Si", 0.6629, 0.3286, 0.6426], ["Si", 0.8294, 0.663, 0.6441], ["Si", 0.8283, 0.167, 0.6468], ["C", 0.1666, 0.6675, 0.629], ["C", 0.3313, 0.9993, 0.629], ["C", 0.1646, 0.1646, 0.6289], ["C", 0.3333, 0.4991, 0.6303], ["C", 0.4989, 0.8328, 0.6286], ["C", 0.497, 0.3304, 0.629], ["C", 0.6651, 0.667, 0.6298], ["C", 0.8307, 0.0016, 0.63], ["C", 0.6646, 0.164, 0.6294], ["C", 0.8323, 0.4979, 0.6295], ["C", 0.9976, 0.8318, 0.6307], ["C", 0.9988, 0.3333, 0.6318], ["Si", 0.1666, 0.6669, 0.585], ["Si", 0.3329, 0.9998, 0.5849], ["Si", 0.1663, 0.1662, 0.585], ["Si", 0.3335, 0.4997, 0.5854], ["Si", 0.4999, 0.8333, 0.5847], ["Si", 0.4991, 0.3325, 0.5849], ["Si", 0.6663, 0.6668, 0.5852], ["Si", 0.8327, 0.0008, 0.5854], ["Si", 0.6665, 0.1659, 0.585], ["Si", 0.8334, 0.4997, 0.5851], ["Si", 0.9995, 0.8329, 0.5855], ["Si", 0.9994, 0.333, 0.5861], ["C", 0.1667, 0.5, 0.5703], ["C", 0.3333, 0.8333, 0.5703], ["C", 0.1667, 1.0, 0.5703], ["C", 0.3333, 0.3333, 0.5703], ["C", 0.5, 0.6667, 0.5703], ["C", 0.5, 0.1667, 0.5703], ["C", 0.6667, 0.5, 0.5703], ["C", 0.8333, 0.8333, 0.5703], ["C", 0.6667, 1.0, 0.5703], ["C", 0.8333, 0.3333, 0.5703], ["C", 0.0, 0.6667, 0.5703], ["C", 0.0, 0.1667, 0.5703], ["Si", 0.1667, 0.5, 0.5258], ["Si", 0.3333, 0.8333, 0.5258], ["Si", 0.1667, 1.0, 0.5258], ["Si", 0.3333, 0.3333, 0.5258], ["Si", 0.5, 0.6667, 0.5258], ["Si", 0.5, 0.1667, 0.5258], ["Si", 0.6667, 0.5, 0.5258], ["Si", 0.8333, 0.8333, 0.5258], ["Si", 0.6667, 1.0, 0.5258], ["Si", 0.8333, 0.3333, 0.5258], ["Si", 0.0, 0.6667, 0.5258], ["Si", 0.0, 0.1667, 0.5258], ["C", 0.1667, 0.6667, 0.511], ["C", 0.3333, 0.0, 0.511], ["C", 0.1667, 0.1667, 0.511], ["C", 0.3333, 0.5, 0.511], ["C", 0.5, 0.8333, 0.511], ["C", 0.5, 0.3333, 0.511], ["C", 0.6667, 0.6667, 0.511], ["C", 0.8333, 0.0, 0.511], ["C", 0.6667, 0.1667, 0.511], ["C", 0.8333, 0.5, 0.511], ["C", 0.0, 0.8333, 0.511], ["C", 0.0, 0.3333, 0.511], ["Si", 0.1667, 0.6667, 0.4666], ["Si", 0.3333, 0.0, 0.4666], ["Si", 0.1667, 0.1667, 0.4666], ["Si", 0.3333, 0.5, 0.4666], ["Si", 0.5, 0.8333, 0.4666], ["Si", 0.5, 0.3333, 0.4666], ["Si", 0.6667, 0.6667, 0.4666], ["Si", 0.8333, 0.0, 0.4666], ["Si", 0.6667, 0.1667, 0.4666], ["Si", 0.8333, 0.5, 0.4666], ["Si", 0.0, 0.8333, 0.4666], ["Si", 0.0, 0.3333, 0.4666], ["C", 1.0, 0.5, 0.452], ["C", 0.1667, 0.8333, 0.452], ["C", 0.0, 0.0, 0.452], ["C", 0.1667, 0.3333, 0.452], ["C", 0.3333, 0.6667, 0.452], ["C", 0.3333, 0.1667, 0.452], ["C", 0.5, 0.5, 0.452], ["C", 0.6667, 0.8333, 0.452], ["C", 0.5, 1.0, 0.452], ["C", 0.6667, 0.3333, 0.452], ["C", 0.8333, 0.6667, 0.452], ["C", 0.8333, 0.1667, 0.452], ["Si", 1.0, 0.5, 0.4074], ["Si", 0.1667, 0.8333, 0.4074], ["Si", 0.0, 0.0, 0.4074], ["Si", 0.1667, 0.3333, 0.4074], ["Si", 0.3333, 0.6667, 0.4074], ["Si", 0.3333, 0.1667, 0.4074], ["Si", 0.5, 0.5, 0.4074], ["Si", 0.6667, 0.8333, 0.4074], ["Si", 0.5, 1.0, 0.4074], ["Si", 0.6667, 0.3333, 0.4074], ["Si", 0.8333, 0.6667, 0.4074], ["Si", 0.8333, 0.1667, 0.4074], ["C", 0.1667, 0.6667, 0.3926], ["C", 0.3333, 0.0, 0.3926], ["C", 0.1667, 0.1667, 0.3926], ["C", 0.3333, 0.5, 0.3926], ["C", 0.5, 0.8333, 0.3926], ["C", 0.5, 0.3333, 0.3926], ["C", 0.6667, 0.6667, 0.3926], ["C", 0.8333, 0.0, 0.3926], ["C", 0.6667, 0.1667, 0.3926], ["C", 0.8333, 0.5, 0.3926], ["C", 0.0, 0.8333, 0.3926], ["C", 0.0, 0.3333, 0.3926], ["H", 0.1667, 0.6667, 0.3675], ["H", 0.3333, 0.0, 0.3675], ["H", 0.1667, 0.1667, 0.3675], ["H", 0.3333, 0.5, 0.3675], ["H", 0.5, 0.8333, 0.3675], ["H", 0.5, 0.3333, 0.3675], ["H", 0.6667, 0.6667, 0.3675], ["H", 0.8333, 0.0, 0.3675], ["H", 0.6667, 0.1667, 0.3675], ["H", 0.8333, 0.5, 0.3675], ["H", 0.0, 0.8333, 0.3675], ["H", 0.0, 0.3333, 0.3675], ["Si", 0.9956, 0.4982, 0.9977], ["Si", 0.1653, 0.8347, 0.9984], ["Si", 0.0001, 0.0012, 0.0038], ["Si", 0.1634, 0.33, 0.0008], ["Si", 0.3344, 0.6622, 0.997], ["Si", 0.3327, 0.1708, 0.9987], ["Si", 0.5048, 0.5025, 0.0006], ["Si", 0.6683, 0.8347, 0.0012], ["Si", 0.5044, 0.9996, 0.9984], ["Si", 0.6686, 0.3334, 0.9997], ["Si", 0.8358, 0.6731, 0.0015], ["Si", 0.8349, 0.1661, 0.0021], ["C", 0.1666, 0.6661, 0.0116], ["C", 0.3355, 0.0018, 0.0117], ["C", 0.1679, 0.1673, 0.0161], ["C", 0.3339, 0.4978, 0.0138], ["C", 0.4984, 0.8311, 0.0139], ["C", 0.5015, 0.3336, 0.0139], ["C", 0.6683, 0.6691, 0.0157], ["C", 0.8331, 0.9998, 0.0166], ["C", 0.6671, 0.1667, 0.0149], ["C", 0.8336, 0.5029, 0.0141], ["C", 0.0027, 0.8347, 0.0162], ["C", 0.9998, 0.3357, 0.0146], ["Si", 0.1665, 0.6664, 0.0578], ["Si", 0.3338, 0.0002, 0.058], ["Si", 0.1674, 0.1671, 0.0598], ["Si", 0.3335, 0.4997, 0.0587], ["Si", 0.4992, 0.8326, 0.0586], ["Si", 0.5, 0.3331, 0.0588], ["Si", 0.6668, 0.6671, 0.0597], ["Si", 0.8328, 0.9997, 0.0602], ["Si", 0.6663, 0.1664, 0.0591], ["Si", 0.8335, 0.5005, 0.0588], ["Si", 0.0007, 0.8331, 0.0599], ["Si", 0.9999, 0.3342, 0.0591], ["C", 0.1667, 0.5, 0.0739], ["C", 0.3333, 0.8333, 0.0739], ["C", 0.1667, 1.0, 0.0739], ["C", 0.3333, 0.3333, 0.0739], ["C", 0.5, 0.6667, 0.0739], ["C", 0.5, 0.1667, 0.0739], ["C", 0.6667, 0.5, 0.0739], ["C", 0.8333, 0.8333, 0.0739], ["C", 0.6667, 1.0, 0.0739], ["C", 0.8333, 0.3333, 0.0739], ["C", 0.0, 0.6667, 0.0739], ["C", 0.0, 0.1667, 0.0739], ["Si", 0.1667, 0.5, 0.1184], ["Si", 0.3333, 0.8333, 0.1184], ["Si", 0.1667, 1.0, 0.1184], ["Si", 0.3333, 0.3333, 0.1184], ["Si", 0.5, 0.6667, 0.1184], ["Si", 0.5, 0.1667, 0.1184], ["Si", 0.6667, 0.5, 0.1184], ["Si", 0.8333, 0.8333, 0.1184], ["Si", 0.6667, 1.0, 0.1184], ["Si", 0.8333, 0.3333, 0.1184], ["Si", 0.0, 0.6667, 0.1184], ["Si", 0.0, 0.1667, 0.1184], ["C", 0.1667, 0.6667, 0.1332], ["C", 0.3333, 0.0, 0.1332], ["C", 0.1667, 0.1667, 0.1332], ["C", 0.3333, 0.5, 0.1332], ["C", 0.5, 0.8333, 0.1332], ["C", 0.5, 0.3333, 0.1332], ["C", 0.6667, 0.6667, 0.1332], ["C", 0.8333, 0.0, 0.1332], ["C", 0.6667, 0.1667, 0.1332], ["C", 0.8333, 0.5, 0.1332], ["C", 0.0, 0.8333, 0.1332], ["C", 0.0, 0.3333, 0.1332], ["Si", 0.1667, 0.6667, 0.1776], ["Si", 0.3333, 0.0, 0.1776], ["Si", 0.1667, 0.1667, 0.1776], ["Si", 0.3333, 0.5, 0.1776], ["Si", 0.5, 0.8333, 0.1776], ["Si", 0.5, 0.3333, 0.1776], ["Si", 0.6667, 0.6667, 0.1776], ["Si", 0.8333, 0.0, 0.1776], ["Si", 0.6667, 0.1667, 0.1776], ["Si", 0.8333, 0.5, 0.1776], ["Si", 0.0, 0.8333, 0.1776], ["Si", 0.0, 0.3333, 0.1776], ["C", 1.0, 0.5, 0.1922], ["C", 0.1667, 0.8333, 0.1922], ["C", 0.0, 0.0, 0.1922], ["C", 0.1667, 0.3333, 0.1922], ["C", 0.3333, 0.6667, 0.1922], ["C", 0.3333, 0.1667, 0.1922], ["C", 0.5, 0.5, 0.1922], ["C", 0.6667, 0.8333, 0.1922], ["C", 0.5, 1.0, 0.1922], ["C", 0.6667, 0.3333, 0.1922], ["C", 0.8333, 0.6667, 0.1922], ["C", 0.8333, 0.1667, 0.1922], ["Si", 1.0, 0.5, 0.2367], ["Si", 0.1667, 0.8333, 0.2367], ["Si", 0.0, 0.0, 0.2367], ["Si", 0.1667, 0.3333, 0.2367], ["Si", 0.3333, 0.6667, 0.2367], ["Si", 0.3333, 0.1667, 0.2367], ["Si", 0.5, 0.5, 0.2367], ["Si", 0.6667, 0.8333, 0.2367], ["Si", 0.5, 1.0, 0.2367], ["Si", 0.6667, 0.3333, 0.2367], ["Si", 0.8333, 0.6667, 0.2367], ["Si", 0.8333, 0.1667, 0.2367], ["C", 0.1667, 0.6667, 0.2516], ["C", 0.3333, 0.0, 0.2516], ["C", 0.1667, 0.1667, 0.2516], ["C", 0.3333, 0.5, 0.2516], ["C", 0.5, 0.8333, 0.2516], ["C", 0.5, 0.3333, 0.2516], ["C", 0.6667, 0.6667, 0.2516], ["C", 0.8333, 0.0, 0.2516], ["C", 0.6667, 0.1667, 0.2516], ["C", 0.8333, 0.5, 0.2516], ["C", 0.0, 0.8333, 0.2516], ["C", 0.0, 0.3333, 0.2516], ["H", 0.1667, 0.6667, 0.2767], ["H", 0.3333, 0.0, 0.2767], ["H", 0.1667, 0.1667, 0.2767], ["H", 0.3333, 0.5, 0.2767], ["H", 0.5, 0.8333, 0.2767], ["H", 0.5, 0.3333, 0.2767], ["H", 0.6667, 0.6667, 0.2767], ["H", 0.8333, 0.0, 0.2767], ["H", 0.6667, 0.1667, 0.2767], ["H", 0.8333, 0.5, 0.2767], ["H", 0.0, 0.8333, 0.2767], ["H", 0.0, 0.3333, 0.2767], ["O", 0.1793, 0.3187, 0.6827], ["O", 0.4746, 0.6677, 0.7343], ["O", 0.7587, 0.2257, 0.9097], ["Ti", 0.8383, 0.6023, 0.8758], ["Ti", 0.848, 0.3071, 0.7986], ["Ti", 0.848, 0.997, 0.7113], ["O", 0.8477, 0.0296, 0.8015], ["O", 0.9545, 0.5033, 0.7884], ["O", 0.186, 0.7809, 0.7928], ["O", 0.7671, 0.2348, 0.839], ["O", 0.4697, 0.4516, 0.8036], ["O", 0.8488, 0.8675, 0.7367], ["O", 0.7192, 0.5097, 0.9158], ["O", 0.2713, 0.8689, 0.8495], ["O", 0.5146, 0.1457, 0.731], ["O", 0.9431, 0.1428, 0.8652], ["Ti", 0.1831, 0.2037, 0.7142], ["Ti", 0.1613, 0.6075, 0.7858], ["O", 0.6885, 0.4867, 0.853], ["O", 0.3393, 0.6499, 0.9594], ["O", 0.947, 0.5248, 0.892], ["Ti", 0.0504, 0.176, 0.8275], ["O", 0.8431, 0.7043, 0.9627], ["Ti", 0.8093, 0.8344, 0.8071], ["O", 0.0917, 0.0448, 0.9108], ["Ga", 0.5662, 0.3644, 0.8222], ["Ti", 0.1186, 0.6685, 0.7136], ["O", 0.4634, 0.6511, 0.8498], ["Ti", 0.8017, 0.5325, 0.7684], ["O", 0.7454, 0.9657, 0.9021], ["Ti", 0.344, 0.0097, 0.7112], ["O", 0.3191, 0.151, 0.6828], ["O", 0.5315, 0.9982, 0.9599], ["O", 0.1445, 0.3079, 0.9628], ["Ti", 0.4484, 0.5143, 0.7591], ["Ti", 0.6706, 0.4884, 0.7038], ["O", 0.6816, 0.3336, 0.9614], ["O", 0.226, 0.3131, 0.8392], ["Ti", 0.6999, 0.2126, 0.7203], ["O", 0.8773, 0.7823, 0.9043], ["O", 0.0188, 0.915, 0.7903], ["Ga", 0.0204, 0.8763, 0.7484], ["O", 0.8101, 0.1627, 0.6861], ["O", 0.1518, 0.5704, 0.7434], ["Ti", 0.3435, 0.5062, 0.8259], ["Ga", 0.941, 0.9611, 0.8782], ["O", 0.34, 0.6804, 0.6816], ["O", 0.5529, 0.6784, 0.9092], ["Ti", 0.8194, 0.4058, 0.9301], ["O", 0.6808, 0.8452, 0.962], ["O", 0.777, 0.4044, 0.731], ["O", 0.5205, 0.4865, 0.6824], ["O", 0.6314, 0.5262, 0.7452], ["Ti", 0.1511, 0.6608, 0.8654], ["O", 0.1775, 0.8377, 0.6831], ["O", 0.0096, 0.15, 0.7314], ["O", 0.812, 0.6412, 0.6828], ["O", 0.6572, 0.3226, 0.6814], ["O", 0.3231, 0.5631, 0.7863], ["O", 0.3016, 0.392, 0.9123], ["O", 0.5283, 0.9757, 0.7983], ["O", 0.536, 0.5236, 0.9622], ["Ti", 0.0142, 0.8782, 0.939], ["Ti", 0.6732, 0.6372, 0.9344], ["O", 0.017, 0.303, 0.8048], ["O", 0.4648, 0.172, 0.8349], ["O", 0.9984, 0.7121, 0.8502], ["Ga", 0.6044, 0.8007, 0.8725], ["O", 0.984, 0.691, 0.7389], ["O", 0.6591, 0.8453, 0.6828], ["O", 0.7741, 0.1932, 0.7639], ["Ga", 0.3493, 0.5819, 0.9208], ["Ti", 0.7653, 0.1371, 0.8731], ["O", 0.1922, 0.025, 0.7324], ["O", 0.3198, 0.3487, 0.7408], ["O", 0.5776, 0.969, 0.8631], ["O", 0.178, 0.5669, 0.834], ["O", 0.998, 0.0007, 0.9652], ["Ti", 0.2101, 0.2294, 0.9339], ["O", 0.3213, 0.1874, 0.9604], ["O", 0.7725, 0.8264, 0.8517], ["O", 0.1422, 0.842, 0.9597], ["Ti", 0.677, 0.9768, 0.7773], ["O", 0.6911, 0.366, 0.7922], ["O", 0.4876, 0.9904, 0.682], ["Ti", 0.692, 0.008, 0.9411], ["O", 0.9893, 0.0085, 0.6821], ["O", 0.3311, 0.8421, 0.7284], ["Ga", 0.1115, 0.8675, 0.8224], ["O", 0.6577, 0.9729, 0.7327], ["O", 0.6431, 0.7916, 0.7875], ["Ti", 0.4818, 0.8059, 0.7098], ["O", 0.2605, 0.655, 0.8957], ["O", 0.8328, 0.1491, 0.9636], ["O", 0.0187, 0.531, 0.6833], ["O", 0.0659, 0.0033, 0.8438], ["Ti", 0.457, 0.0021, 0.8351], ["O", 0.9695, 0.4821, 0.9591], ["O", 0.8035, 0.6618, 0.7949]]}, "definitions": "The barrier for holes is the channel's valence edge less the insulator's, and that for electrons is the insulator's conduction edge less the channel's. By our own rule, the glass's valence edge passes over one filled level for every 20 anions, which in oxides usually puts it 0.2 to 0.7 eV under the highest, and with nitrogen can put it further. Its conduction edge passes over up to as many empty levels that are spread over fewer than ten atoms.", "run_times": ["r²SCAN and HSE06 on the channel's crystal (8 atoms): 8 s on 16 vCPUs (Intel Xeon).", "melt, quench and vibrations of the glass with PET-MAD, 6 runs (116 atoms): 2,723 to 2,980 s each on 4 vCPUs (AMD EPYC).", "r²SCAN relaxation of the glass in the DFT code, 6 runs (116 atoms): 163 to 1,344 s each on 16 vCPUs (AMD EPYC).", "levels of the glass in the DFT code, once with HSE06 and twice with dielectric-dependent PBE0, 6 runs (116 atoms): 419 to 991 s each on 16 vCPUs (AMD EPYC, Intel Xeon).", "melt and quench of the insulator on the channel with PET-MAD, 10 runs (267 atoms): 665 to 1,457 s each on 16 vCPUs (AMD EPYC, Intel Xeon).", "r²SCAN relaxation of the stack in the DFT code, 10 runs (363 atoms): 190 to 359 s each on 16 vCPUs (AMD EPYC, Intel Xeon)."]}